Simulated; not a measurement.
{"formula": "Ca3Fe2W2O12", "space_group": "Pm", "property": "band gap", "method": {"name": "HSE06, without phonons or spin–orbit coupling, but for the values that name the coupling", "program": "dft", "known_error": "In our tests on 44 magnetic insulators of 3d metals, HSE06 missed the measured gap, mostly an edge of absorption, by 0.7 eV on average, and was usually too wide."}, "notes": ["Whether the gap is direct is judged in the zone of the magnetic cell, which is twice as large as the crystal's primitive cell and folds its bands.", "Excitations within a partly filled d shell can absorb light far below this gap.", "That is with the moments along c, and is only an estimate, since a magnet's band edges may be other states in the two methods.", "The remaining notes are on the crystal's structure and ground state.", "r²SCAN+U can choose the wrong magnetic order, or give one to a crystal that really has none."], "caution": "The crystal's structure or ground state is in some doubt; see the notes after the results.", "structure": {"cell": {"a": 5.443, "b": 5.454, "c": 7.653, "beta": 90.16}, "sites": [["Ca", "1a", 0, 0, 0], ["Ca", "1a", 0.0213, 0, 0.4993], ["Ca", "1b", 0.5023, 0.5, 0.5037], ["Fe", "1a", 0.512, 0, 0.2527], ["Fe", "1b", 0.0151, 0.5, 0.7502], ["W", "1a", 0.5166, 0, 0.7613], ["W", "1b", 0.0151, 0.5, 0.2412], ["O", "1a", 0.4263, 0, 0.9959], ["O", "1a", 0.5966, 0, 0.5086], ["O", "1b", 0.0936, 0.5, 0.0087], ["O", "1b", 0.9277, 0.5, 0.4971], ["O", "2c", 0.2618, 0.2554, 0.3051], ["O", "2c", 0.2706, 0.242, 0.7018], ["O", "2c", 0.7675, 0.2366, 0.7911], ["O", "2c", 0.7886, 0.2424, 0.2167]], "relaxed_in": "r²SCAN+U (U = 2.5 eV on Fe and 3 eV on W)", "starting_structure": "a calculated one from the Alexandria database"}, "values": {"band_gap_eV": 3.37, "gap_type": "indirect", "least_direct_gap_eV": 3.42, "band_gap_with_spin_orbit_eV": 3.35, "sizes_of_the_largest_moments_within_atomic_spheres_μB": {"Fe": 4.05, "O": 0.11}}, "ground_state": {"method": "r²SCAN+U", "program": "dft", "energy_above_hull_meV_per_atom": 70, "band_gap_eV": 2.52, "band_gap_with_spin_orbit_eV": 2.5, "magnetic_order": "antiferromagnetic"}, "notes_on_the_results": {"notes": ["The gap with spin–orbit coupling is HSE06's, less the 0.02 eV that the coupling takes from the gap in r²SCAN+U on this structure.", "The remaining notes are on the crystal's structure and ground state.", "Learned potentials relaxed some other structures of this formula and put them higher, and DFT didn't calculate them, so one may still be lower."]}, "run_times": {"this_property": ["HSE06 single point with band energies (38 atoms, 16 k-points, bands at 4 k-points, spin-polarised): 2.1 min on 16 vCPUs (AMD EPYC)."]}}